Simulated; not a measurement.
{"formula": "Ca2IrB10", "space_group": "Pbam", "property": "plasma frequency and Fermi velocity", "method": {"name": "r²SCAN", "program": "The DFT code and BoltzTraP2 26.3.1", "known_error": "In our tests on 28 metals, its plasma frequencies missed the measured ones by 13% in the median and were mostly too high, most of all in the magnets Fe and FeSn, at 1.7 and 2.6 times the measured."}, "notes": ["BoltzTraP2 interpolated the bands from 350 irreducible k-points. The sums over the Fermi surface are at 300 K, without spin–orbit coupling. The plasma frequency is Drude's, unscreened. All electrons are taken to have one mean free path λ, which isn't calculated. Correlations that make electrons heavier are left out."], "structure": {"cell": {"a": 5.717, "b": 11.414, "c": 4.185}, "sites": [["Ca", "4g", 0.2081, 0.3654, 0], ["Ir", "2b", 0, 0, 0.5], ["B", "4h", 0.0511, 0.1921, 0.5], ["B", "4h", 0.1195, 0.543, 0.5], ["B", "4h", 0.1423, 0.6973, 0.5], ["B", "8i", 0.2165, 0.1181, 0.1991]], "relaxed_in": "r²SCAN", "starting_structure": "a calculated one from the Alexandria database"}, "values": {"plasma_frequency_eV": 2.97, "rms_fermi_velocity_1e5_m_per_s": 4.63, "resistivity_times_mean_free_path_1e-16_ohm_m2": 27.9, "lowest_plasma_frequency_eV": 2.32, "highest_plasma_frequency_eV": 3.88, "resistivity_times_mean_free_path_along_best_axis_1e-16_ohm_m2": 17.2, "resistivity_times_mean_free_path_along_worst_axis_1e-16_ohm_m2": 41.8}, "ground_state": {"method": "r²SCAN", "program": "dft", "energy_above_hull_meV_per_atom": 57, "magnetic_order": "none"}, "notes_on_the_results": {"notes": ["The plasma frequency is 3.88 eV along c, 2.43 along b and 2.32 along a, with a root mean square of 2.97. On their own k-mesh, these sums have 0.16 states per eV and atom at the Fermi level.", "The resistivity times λ is 17.2 × 10⁻¹⁶ Ω m² along c, 39.2 along a and 41.8 along b, with a harmonic mean of 27.9."]}, "run_times": {"this_property": ["r²SCAN single point with band energies, 5 runs (26 atoms, 180 k-points): from 17 s (bands at 56 k-points) to 23 s (bands at 320 k-points) on 16 vCPUs (AMD EPYC), summing to 96 s.", "BoltzTraP2, band interpolation and Boltzmann transport, 3 runs (26 atoms, 5 bands): from 3 s (56 irreducible k-points) to 4 s (350 irreducible k-points) on 4 vCPUs (AMD EPYC), summing to 11 s.", "Together these used 26 vCPU-minutes."]}}